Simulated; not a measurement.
{"formula": "SrAu3Al2", "space_group": "Cmcm", "property": "optical response and colour of a metal", "method": {"name": "r²SCAN", "program": "dft", "known_error": "In our tests on 21 metals, its reflectance near 633 nm missed the measured one by 4 percentage points in the median, but by 19 to 28 in copper, TiN and AuAl₂, and in an earlier test by 38 in VN."}, "notes": ["The spectrum is that of independent particles, without local fields or spin–orbit coupling. The free electrons' damping isn't calculated, but taken as 0.1 eV. The transitions between bands are smeared by 0.1 eV, and their lifetimes, which would smooth peaks and dips, are left out.", "A reflectance is a flat surface's at normal incidence, and the colour is that of its mirror reflection in daylight. They and ε are means over polarisations. The film is free-standing and has that mean ε, and the sunlight is AM1.5G. The sphere is far smaller than the wavelength, and a value for a range is a mean over photon energy.", "r²SCAN puts the filled d bands of Au too high, so any transitions from them begin too low, in a true metal by some tenths of an eV.", "The lowest plasmon is taken as the first energy at which ε₁ rises through zero with an ε₂ under 2, or under 5 if that zero is sharp. The strongest peak of energy loss can lie far higher. Over 8 eV ε₁ often grazes zero, so the plasmon can be many eV wide, and another zero could have counted. Its energy hasn't been tested against measurement."], "structure": {"cell": {"a": 10.728, "b": 8.503, "c": 5.515}, "sites": [["Sr", "4c", 0, 0.1803, 0.25], ["Au", "4c", 0, 0.5679, 0.25], ["Au", "8g", 0.1917, 0.7896, 0.25], ["Al", "8e", 0.2968, 0, 0]], "relaxed_in": "r²SCAN", "starting_structure": "a calculated one from the Alexandria database"}, "values": {"unscreened_plasma_energy_of_free_electrons_eV": 3.98, "least_unscreened_plasma_energy_over_polarisations_eV": 3.54, "polarisation_of_plasmon_and_onset": "along b", "lowest_plasmon_eV": 10.58, "interband_onset_eV": null, "reflectance_percent": {"450 nm": 51, "550 nm": 55, "633 nm": 53, "650 nm": 54}, "permittivity_at_633_nm": {"ε1": -2.7, "ε2": 15}, "interband_ε2": {"0.5 eV": 80, "0.75 eV": 42, "1 eV": 30, "1.25 eV": 25, "1.5 eV": 22, "2 eV": 15, "3 eV": 10, "5 eV": 5.1}, "plasmonic_quality_−ε1/ε2_at_633_nm": 0.18, "colour_CIELAB": {"L*": 78, "a*": -1, "b*": 3, "C*": 4}, "sunlight_absorbed_by_an_opaque_piece_percent": 39, "daylight_through_a_10_nm_film_percent": 29, "width_of_hyperbolic_range_eV": 0.0, "absorption_of_a_small_sphere_in_water_um2_per_um3": {"400 to 700 nm": 21, "700 to 1350 nm": 5.9}, "mean_interband_ε2_from_800_to_2500_nm": 35}, "ground_state": {"method": "r²SCAN", "program": "dft", "energy_above_hull_meV_per_atom": 0, "magnetic_order": "none"}, "notes_on_the_results": {"notes": ["The free electrons' plasma energy is 3.98 eV (3.5 along a, 4.4 along b and 3.9 along c). The plasmon is given for light polarised along b, where the crystal conducts best. That polarisation's ε₁ first rises through zero at 8.89 eV, but with an ε₂ of 2.0 that is too damped to count as a plasmon. With such a loss a zero counts only if its width is under a fifth of its energy, and this one's width is 5.63 eV. The lowest zero that is sharp, or has little loss, is the plasmon at 10.58 eV.", "For light polarised along b, the ε₂ of the transitions between bands is already over 1 at 0.3 eV, the lowest energy that is looked at, so no onset is given. A clear window, in which it stays under 1 just above the plasmon, is looked for only where the plasmon lies under 5 eV.", "At 633 nm, by axis, ε is −5.5 + 14i along a, −2.9 + 13i along b and 0.29 + 17i along c. Depending on the polarisation, it reflects 57% along a, 52% along b and 51% along c, a contrast of 6 points.", "The absorption of a small sphere of it in water has no strong, clear peak between 0.5 and 5 eV, but rises to 96 μm² per μm³ by 5 eV. The sphere's plasmon needs ε₁ near −3.5 and a small ε₂.", "From 7.59 eV to 8 eV, the highest that is looked at, ε₁ is negative for one polarisation and positive for another, and that is the widest of several such stretches. But to count as hyperbolic it has to be larger in size than ε₂ in both, and no such range is 0.05 eV wide. Within that stretch it comes nearest at 7.80 eV, where ε is −0.07 + 2.4i along a, −0.58 + 2.5i along b and 0.12 + 2.3i along c."]}, "run_times": {"this_property": ["r²SCAN single point with independent-particle optics (12 atoms, 240 k-points, 120-point k-mesh for the optics, 156 bands, k·p interpolation between the k-points): 88 s on 4 vCPUs (AMD EPYC)."]}}